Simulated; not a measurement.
{"material": "amorphous La₅₉Al₂₂Ti₁₁Nb₈ oxide", "nominal_atomic_percent": {"Al": 8.35, "La": 22.39, "Nb": 3.04, "O": 62.05, "Ti": 4.17}, "how_its_cells_were_made": "The learned potential PET-MAD-S 1.6 cooled 6 melts of about 100 atoms (starting temperature 3500 to 3800 K) at 76 to 84 K/ps, with its pressure corrected to DFT's, to 45% of their starting temperature, and then to 300 K in a few ps. VASP, in r²SCAN+rVV10 without spin, then relaxed each glass's atoms and volume at 0 K. Springs kept the hot anions from pairing. So fast a quench leaves more disorder than a real glass has, and the composition may really crystallise or unmix.", "cell": "Number 4 of 6. One cell's values scatter about the glass's.", "atoms_in_the_cell": {"Al": 9, "La": 22, "Nb": 3, "O": 62, "Ti": 4}, "structure": {"method": "A learned potential's quench, last relaxed in r²SCAN+rVV10 by our DFT code.", "cubic_cell_side_angstrom": 11.335, "positions_angstrom": {"Al": [[4.87, 1.44, 2.29], [4.51, 8.4, 3.63], [7.92, 2.12, 2.04], [1.84, 8.22, 5.69], [4.17, 9.75, 1.43], [4.4, 3.03, 8.09], [10.9, 8.51, 1.2], [10.93, 6.52, 10.31], [5.02, 6.14, 7.91]], "La": [[5.21, 11.28, 10.13], [4.94, 4.76, 2.06], [10.51, 3.04, 10.86], [8.77, 5.56, 1.88], [10.82, 8.71, 8.1], [7.11, 8.72, 7.08], [0.88, 4.93, 7.53], [1.25, 10.7, 10.71], [6.61, 2.73, 5.1], [10.31, 3.08, 4.8], [6.69, 3.35, 10.58], [8.44, 5.22, 7.69], [1.21, 1.13, 7.47], [1.32, 10.76, 3.69], [1.03, 5.49, 1.94], [4.64, 11.04, 5.83], [5.89, 7.48, 10.81], [2.96, 2.68, 4.61], [10.25, 7.16, 4.78], [8.94, 1.53, 8.06], [8.77, 10.38, 10.54], [7.31, 9.75, 2.49]], "Nb": [[3.85, 5.84, 5.12], [2.95, 2.91, 10.65], [2.55, 7.36, 10.7]], "O": [[5.1, 6.64, 3.64], [0.62, 8.95, 4.72], [3.76, 6.45, 0.45], [8.35, 2.26, 3.71], [1.46, 3.66, 0.17], [10.33, 5.1, 6.08], [8.59, 3.56, 9.36], [8.36, 3.1, 6.53], [7.27, 4.93, 3.83], [4.79, 4.23, 4.65], [4.94, 11.33, 1.3], [0.82, 7.16, 6.59], [7.61, 11.33, 6.17], [5.45, 4.44, 8.26], [11.15, 1.16, 2.9], [3.17, 7.66, 4.69], [0.37, 10.1, 1.6], [5.31, 8.53, 1.96], [1.34, 6.09, 9.97], [10.46, 0.71, 6.1], [10.69, 7.21, 2.39], [4.57, 2.1, 6.62], [1.75, 8.72, 9.34], [10.48, 5.39, 0.21], [11.14, 10.92, 8.85], [8.28, 0.48, 1.54], [9.33, 9.45, 1.32], [5.16, 9.76, 8.14], [6.59, 6.82, 8.61], [10.6, 8.22, 10.73], [3.31, 5.51, 6.89], [1.37, 7.76, 0.77], [4.85, 2.12, 9.54], [2.68, 3.2, 8.72], [8.61, 9.11, 8.67], [2.5, 5.14, 3.89], [2.93, 11.02, 8.78], [5.18, 1.07, 4.0], [8.63, 3.28, 0.94], [3.98, 7.29, 9.04], [2.76, 1.13, 11.08], [6.72, 9.57, 11.19], [3.54, 2.58, 2.37], [2.76, 9.34, 6.68], [9.47, 9.16, 6.09], [3.61, 9.28, 11.14], [10.65, 4.64, 3.11], [4.34, 3.9, 11.31], [5.72, 9.21, 4.68], [6.7, 5.54, 0.6], [1.12, 3.06, 6.0], [8.09, 6.82, 5.9], [9.37, 10.59, 3.67], [10.56, 0.67, 0.13], [11.1, 2.61, 8.6], [6.2, 2.52, 1.77], [10.31, 6.26, 8.71], [3.34, 9.71, 2.99], [2.47, 0.51, 5.4], [7.41, 0.91, 9.78], [5.47, 6.59, 6.17], [7.91, 7.47, 3.31]], "Ti": [[3.32, 9.28, 8.38], [6.88, 6.55, 4.5], [10.16, 0.05, 1.88], [9.23, 10.84, 5.44]]}}, "density": {"method": "The volume that VASP's r²SCAN+rVV10 gave after the learned potential's quench.", "known_error": "It was 4% from the measured density (root mean square) in 45 oxide glasses and dense films.", "g_per_cm3": 5.43}, "thermal_conductivity": {"method": "Calculated by the harmonic theory of Allen and Feldman, in r²SCAN+rVV10 without spin, by our plane-wave PAW DFT code. That relaxed the cell's atoms again at its volume, to 0.003 eV/Å, and found its force constants by perturbation theory, at 500 eV and Γ. They were interpolated to 4×4×4 wavevectors, with the long-ranged forces of the Born charges. A mode's diffusivity sums its couplings to the others by the heat flux, and we gave that sum's delta function a Gaussian's standard deviation of 0.99 meV, which is four spacings of the lower half of the modes. The modes have Bose–Einstein statistics, and the structure is frozen at every temperature. Anharmonicity, the long free paths of sound waves, any electrons' heat and a film's interfaces are left out.", "known_error": "It usually reads low, and it failed its check on films. For about 55 bulk oxide glasses at room temperature, it gave a median 0.8 of the measured value, and 0.65 to 1.1 for eight in ten. About a quarter of those were measured as diffusivities, which we multiplied by our own heat capacities. For 19 oxide and nitride films the median was 0.8 too, but that range was 0.5 to 1.6, and it predicted the changes between one laboratory's films no better than assuming none. In–Zn and In–Ga–Zn oxides read 0.45 to 0.75, and no oxide of Hf or Zr could be checked. Other temperatures are nearly unchecked, and the cold values can be much lower still, as Si₃N₄'s was at 100 K.", "at_300_k_w_per_m_k": 0.748, "along_x_y_and_z_at_300_k_w_per_m_k": [0.762, 0.728, 0.754], "by_temperature_w_per_m_k": {"100 K": 0.391, "150 K": 0.532, "200 K": 0.631, "250 K": 0.7, "300 K": 0.748, "400 K": 0.807, "500 K": 0.84, "600 K": 0.859}}, "dielectric_response": {"method": "Perturbation theory in r²SCAN+rVV10 by our DFT code, on a shifted 2×2×2 mesh, with the ions' part from the harmonic modes at Γ. One soft mode can dominate that part in a cell.", "known_error": "These weren't themselves checked against measurements. In 356 oxide cells both constants were a median 2% above those of a method in VASP, whose static constant erred by about 25% against measured oxides. That one was 1.6 to 1.8 times too high for five of nine films with much La or Zr, and only 0.4 to 0.6 of the four highest measured constants, those of Nb₂O₅, SrTa₂O₆, LaLuO₃ and a bismuth borate.", "electronic_dielectric_constant": 4.05, "static_dielectric_constant": 18.7, "mean_born_charges_e": {"Al": 2.79, "La": 4.13, "Nb": 5.33, "O": -2.39, "Ti": 4.08}}, "run_times": ["r²SCAN+rVV10 relaxation, perturbation theory with a field and Allen–Feldman sums in our DFT code (100 atoms): 381 s on 16 vCPUs (AMD EPYC)."]}